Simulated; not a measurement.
{"formula": "Ir2CrAl", "space_group": "P4/mmm", "property": "Mössbauer parameters", "of": {"nucleus": "193Ir"}, "method": {"name": "r²SCAN", "program": "dft", "known_error": "These runs use the DFT code's usual PAW data, as the ground state did."}, "notes": ["The hyperfine field rests on the calculated magnetic order, leaves out its orbital and dipolar parts, which can be as large, and isn't given as a value. It has hardly been tested at this nucleus, and may be several times off.", "Spin–orbit coupling is left out, which can move the gradients at and beside Ir. In our tests it moved some heavy elements' by next to nothing, and Bi's in Bi₂Se₃ by over half.", "The gradients are those of the magnetic state, whose order, uneven filling of the orbitals or slight distortion can give a site a gradient or an asymmetry that the structure's symmetry forbids.", "The remaining notes are on the crystal's structure and ground state.", "r²SCAN puts the magnetic metals Cr, Fe and Co too low in energy beside many of their compounds, so one that has been made can seem unstable, most of all where that element is among its competing phases.", "r²SCAN can give a metal moments that are too large, or that the real one lacks, and can choose the wrong order."], "values": {"sites": {"Ir": {"isomer_shift_mm_per_s": 0.39, "quadrupole_splitting_mm_per_s": 2.79, "Vzz_1e21_V_per_m2": 18.1, "asymmetry": 0, "Vzz_axis": "along c", "contact_hyperfine_field_T": null}}}, "structure": {"cell": {"a": 2.847, "c": 6.69}, "sites": [["Ir", "2g", 0, 0, 0.2599], ["Cr", "1c", 0.5, 0.5, 0], ["Al", "1d", 0.5, 0.5, 0.5]], "relaxed_in": "r²SCAN", "starting_structure": "a calculated one from the Alexandria database"}, "ground_state": {"method": "r²SCAN", "program": "dft", "energy_above_hull_meV_per_atom": 18, "magnetic_order": "antiferromagnetic"}, "notes_on_the_results": {"notes": ["The parameters are for atoms at rest. Velocities are for the γ ray of 73 keV. The splitting has the sign of eQVzz, for the ground level's tabulated quadrupole moment Q of +751 mb (Stone, IAEA, INDC(NDS)-0833, 2021).", "At Ir the calculation gives a contact hyperfine field of zero.", "By Löwdin's projections in the DFT code, Ir's d orbitals hold 8.09 electrons, and dxy + dx²−y² − (dxz + dyz)/2 − dz² is −0.06, with z along the axis of Vzz. These counts move charge from anions to cations, so they compare only between sites with like neighbours, and to about 0.03 electron. A positive imbalance makes Vzz more positive, but uneven p orbitals, which aren't counted, often outweigh it.", "The isomer shift is against Ir metal, from the density at the nucleus by a straight line that is fitted to the measured shifts of 7 sites. So few sites make the known error itself unsure, and five of them are complex ions, which we calculated in salts of our own choice."]}, "run_times": {"this_property": ["r²SCAN single point with electric field gradients (8 atoms, 3,888 k-points, spin-polarised): 78 s on 16 vCPUs (Intel Xeon).", "r²SCAN single point with electric field gradients on a coarser k-mesh as a check (8 atoms, 1,728 k-points, spin-polarised): 99 s on 4 vCPUs (Intel Xeon).", "r²SCAN single point (8 atoms, 800 k-points, spin-polarised): 45 s on 4 vCPUs (Intel Xeon).", "Together these used 30 vCPU-minutes."]}}